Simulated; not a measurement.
{"material": "amorphous Si₅₈N₄₂ at 2.467 g/cm³", "family": "covalent amorphous films", "design": {"base": "Si", "second": "N", "second_percent": 42, "third": null, "third_percent": 0, "fourth": null, "fourth_percent": 0, "packing": 89}, "nominal_atomic_percent": {"N": 42.0, "Si": 58.0}, "method": "One cell of this glass, which learned potentials quenched from the melt and DFT then relaxed. One cell's values scatter about the glass's. Springs hindered gas molecules from forming while it was hot, and where there is Si they also hinder any O from bonding to C or H. The density is an input. So fast a quench leaves far more dangling bonds than a real film has, and the composition may really crystallise or unmix. VASP then calculated the cells in r²SCAN+rVV10 at one k-point, without spin. A cell counts as relaxed if no force is over 0.15 eV/Å. A learned potential proposes how the ions follow a strain or a field, and directions in which it slides are pinned. That can leave one cell's modulus a fifth too high. The moduli are Voigt's averages, an upper bound. Neighbours are counted within 0.4 Å of the sum of their covalent radii but not across four-membered rings, and their means are over the atoms other than hydrogen. The mean bond length averages each kind of bond's median, and leaves out bonds to hydrogen. The formation energy is from the elements' crystals and molecules, whose runs had their own cutoff and k-meshes, with no correction. The electrons' responses are plain r²SCAN's. The spectrum is of independent electrons on a finer mesh, with the empty bands raised by HSE06's shift. The index is at 633 nm, from ε∞ in a finite field, with that spectrum's dispersion. A defect's absorption can pull a cell's index below √ε∞.", "check_against_measurements": {"summary": "Against measurements on deposited films, at their measured densities, this method's mean error, and its root-mean-square error in a change, were: Young's modulus 15% high and 31% (9 cases, and 4 with no value); index 31% high and 76% (10 cases, and 7 with no value); dielectric constant κ 4% low and 23% (13 cases, and 1 with no value). Over amorphous materials of all sorts, they were 1% high and 2% for 50 bond lengths, and 1% high and 13% for 53 coordination numbers. The index did no better than predicting no change. No formation energy or thermal conductivity was compared.", "properties": {"Young's modulus": {"bar": "missed, with an error in a change of 31%, against a bar of 22% and 143% for predicting no change", "least_change_taken_as_resolved": "37%"}, "dielectric constant κ": {"bar": "missed, with an error in a change of 23%, against a bar of 15% and 40% for predicting no change", "least_change_taken_as_resolved": "27%"}, "mean bond length": {"bar": "missed, with an error in a change of 2.7% among films, against a bar of 2% and 22% for predicting no change", "least_change_taken_as_resolved": "4%"}, "mean coordination number": {"bar": "missed, with an error in a change of 13% (15% among films), against a bar of 10% and 69% for predicting no change", "least_change_taken_as_resolved": "17%"}}, "failed": {"refractive index": "an error in a change of 76%, against a bar of 3.5% and 18% for predicting no change"}}, "atoms_in_the_cell": {"N": 42, "Si": 58}, "density_g_per_cm3": 2.467, "youngs_modulus_gpa": 163.322, "mean_coordination": 3.52, "mean_bond_length_angstrom": 1.928, "formation_energy_ev_per_atom": -0.631, "pressure_gpa": -3.958, "bulk_modulus_gpa": 94.127, "shear_modulus_gpa": 67.443, "hse06_gap_between_levels_at_gamma_ev": 0.799, "failures": ["It gave no response to a field. Its ε∞ was very uneven or far too large, as a level in the gap can make it, and is left out."], "structure_from_the_learned_potential": {"cubic_cell_side_angstrom": 11.428, "positions_angstrom": {"N": [[6.975, 4.626, 0.204], [8.049, 10.898, 10.994], [2.031, 4.098, 1.443], [10.48, 2.295, 8.34], [8.865, 8.978, 1.775], [11.314, 5.041, 8.385], [6.462, 5.482, 2.935], [9.007, 0.579, 6.668], [8.559, 0.307, 2.036], [8.904, 6.636, 8.072], [3.353, 2.585, 10.755], [7.999, 1.52, 4.317], [8.846, 10.23, 4.35], [0.411, 5.268, 3.53], [7.383, 2.917, 1.974], [9.913, 7.007, 11.191], [6.915, 2.531, 6.62], [10.732, 9.812, 6.28], [9.257, 5.231, 1.85], [7.888, 9.355, 6.724], [6.492, 7.068, 7.676], [10.357, 6.043, 5.935], [9.518, 3.259, 6.047], [5.088, 2.34, 8.633], [9.515, 4.326, 10.462], [1.95, 0.851, 9.066], [10.432, 7.798, 3.773], [7.925, 1.507, 9.075], [3.54, 4.907, 3.688], [8.176, 8.571, 9.534], [5.144, 6.573, 5.184], [4.773, 3.616, 1.513], [9.972, 10.744, 8.885], [5.776, 3.224, 4.146], [7.465, 5.169, 5.729], [2.433, 3.493, 8.223], [6.121, 1.856, 11.072], [0.652, 3.222, 10.42], [4.643, 4.235, 6.45], [11.331, 8.055, 8.276], [7.45, 7.95, 4.275], [7.257, 4.333, 8.65]], "Si": [[9.306, 4.782, 5.313], [5.223, 7.647, 6.591], [2.775, 10.058, 5.993], [1.463, 8.289, 9.279], [10.834, 2.429, 2.201], [8.371, 1.974, 5.899], [7.691, 1.131, 10.737], [1.188, 4.41, 7.323], [0.406, 8.821, 3.352], [1.489, 0.385, 7.406], [7.626, 4.794, 1.834], [0.558, 10.31, 5.11], [0.001, 6.595, 4.636], [7.869, 4.875, 10.2], [5.529, 9.864, 1.32], [8.792, 1.86, 1.25], [10.259, 4.498, 3.145], [8.908, 8.638, 3.513], [10.74, 3.696, 9.384], [5.058, 0.174, 2.806], [2.028, 2.514, 9.642], [9.422, 0.916, 8.329], [7.85, 10.34, 1.228], [3.248, 2.937, 1.008], [3.835, 5.437, 5.331], [6.185, 3.173, 0.671], [11.242, 9.837, 7.933], [0.516, 3.822, 0.633], [0.963, 8.841, 1.188], [6.648, 1.949, 3.348], [6.586, 9.151, 5.482], [1.986, 2.078, 4.093], [9.132, 10.353, 6.064], [10.128, 8.619, 0.529], [8.672, 6.982, 10.004], [5.027, 4.358, 3.031], [6.785, 2.632, 8.326], [6.668, 6.428, 4.391], [3.016, 8.12, 7.352], [3.292, 1.24, 5.969], [1.93, 6.406, 6.158], [10.614, 6.494, 7.645], [7.464, 5.654, 7.521], [4.805, 10.907, 5.042], [1.992, 10.871, 0.785], [2.94, 1.012, 2.252], [2.008, 10.71, 9.903], [4.192, 10.705, 10.869], [10.195, 5.371, 0.348], [4.649, 1.555, 10.167], [11.09, 2.614, 6.622], [9.145, 9.882, 10.165], [7.828, 8.166, 7.919], [9.106, 0.362, 3.646], [6.132, 3.735, 5.719], [11.333, 1.128, 4.53], [3.92, 2.964, 7.459], [1.91, 4.345, 3.194]]}}, "structure_relaxed_by_dft": {"cubic_cell_side_angstrom": 11.428, "positions_angstrom": {"N": [[6.988, 4.621, 0.2], [8.017, 10.896, 11.02], [2.035, 4.138, 1.406], [10.495, 2.293, 8.318], [8.858, 8.989, 1.796], [11.304, 5.026, 8.354], [6.468, 5.483, 2.928], [8.994, 0.571, 6.684], [8.573, 0.313, 2.048], [8.894, 6.615, 8.067], [3.35, 2.607, 10.733], [7.971, 1.492, 4.321], [8.909, 10.232, 4.357], [0.393, 5.264, 3.511], [7.395, 2.912, 1.981], [9.882, 7.034, 11.211], [6.897, 2.534, 6.619], [10.741, 9.794, 6.353], [9.27, 5.245, 1.851], [7.886, 9.362, 6.723], [6.499, 7.074, 7.651], [10.327, 6.035, 5.924], [9.486, 3.254, 6.042], [5.073, 2.332, 8.621], [9.516, 4.359, 10.437], [2.005, 0.847, 9.048], [10.483, 7.842, 3.793], [7.924, 1.503, 9.076], [3.533, 4.898, 3.679], [8.222, 8.579, 9.509], [5.135, 6.589, 5.164], [4.776, 3.602, 1.506], [9.994, 10.753, 8.927], [5.768, 3.231, 4.145], [7.45, 5.169, 5.718], [2.425, 3.507, 8.197], [6.114, 1.857, 11.06], [0.654, 3.243, 10.392], [4.661, 4.289, 6.464], [11.326, 8.006, 8.308], [7.448, 7.971, 4.306], [7.244, 4.328, 8.652]], "Si": [[9.275, 4.775, 5.308], [5.211, 7.656, 6.587], [2.815, 10.043, 6.13], [1.475, 8.156, 9.327], [10.885, 2.417, 2.103], [8.34, 1.953, 5.899], [7.687, 1.133, 10.743], [1.158, 4.368, 7.283], [0.333, 9.013, 3.331], [1.673, 0.32, 7.363], [7.638, 4.801, 1.826], [0.604, 10.31, 5.228], [11.407, 6.581, 4.638], [7.865, 4.892, 10.191], [5.469, 9.722, 1.394], [8.8, 1.866, 1.253], [10.267, 4.451, 3.113], [8.92, 8.652, 3.532], [10.736, 3.702, 9.367], [5.041, 0.16, 2.774], [2.026, 2.525, 9.62], [9.43, 0.908, 8.337], [7.785, 10.347, 1.274], [3.24, 2.947, 0.987], [3.836, 5.442, 5.323], [6.193, 3.167, 0.673], [11.285, 9.812, 7.996], [0.517, 3.865, 0.596], [1.022, 8.807, 1.229], [6.621, 1.933, 3.345], [6.585, 9.193, 5.487], [1.93, 2.091, 4.051], [9.154, 10.353, 6.08], [10.137, 8.638, 0.568], [8.688, 6.992, 9.979], [5.029, 4.359, 3.019], [6.772, 2.625, 8.328], [6.65, 6.449, 4.37], [2.993, 8.035, 7.387], [3.302, 1.342, 5.878], [1.903, 6.365, 6.124], [10.616, 6.486, 7.651], [7.443, 5.645, 7.517], [4.764, 10.953, 5.026], [1.996, 10.885, 0.754], [2.914, 1.015, 2.226], [2.024, 10.703, 9.881], [4.199, 10.688, 10.917], [10.205, 5.398, 0.336], [4.625, 1.54, 10.155], [11.056, 2.601, 6.59], [9.14, 9.9, 10.195], [7.841, 8.158, 7.902], [9.158, 0.388, 3.662], [6.127, 3.745, 5.716], [11.351, 1.1, 4.69], [3.912, 2.977, 7.419], [1.902, 4.336, 3.166]]}}, "run_times": ["melt and quenches on learned NEPs in LAMMPS, and an anneal on PET-MAD-S 1.6, 6 runs (100 atoms): 2,502 to 5,611 s each on 4 vCPUs (AMD EPYC, Intel Xeon).", "r²SCAN+rVV10 relaxation in VASP, 6 runs (100 atoms): 304 to 1,259 s each on 16 vCPUs (AMD EPYC, Intel Xeon).", "r²SCAN response to a field in VASP, 4 runs (100 atoms): 1,037 to 2,680 s each on 16 vCPUs (AMD EPYC, Intel Xeon).", "r²SCAN response to a field in VASP (again, by damped steps, as the Born charges had missed their sum rule), 4 runs (100 atoms): 2,948 to 5,546 s each on 16 vCPUs (AMD EPYC, Intel Xeon).", "r²SCAN+rVV10 force constants in VASP, 4 runs (100 atoms): 512 to 736 s each on 16 vCPUs (AMD EPYC, Intel Xeon).", "r²SCAN+rVV10 elastic constants in VASP, 6 runs (100 atoms): 617 to 1,253 s each on 16 vCPUs (AMD EPYC, Intel Xeon).", "HSE06 levels in VASP, 4 runs (100 atoms): 110 to 138 s each on 16 vCPUs (AMD EPYC).", "r²SCAN optical spectrum in VASP, 4 runs (100 atoms): 352 to 631 s each on 16 vCPUs (AMD EPYC, Intel Xeon)."]}